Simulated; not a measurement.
{"formula": "GeS", "space_group": "R3m", "property": "refractive index and optical absorption", "method": {"name": "r²SCAN+rVV10 by independent particles, moved to HSE06's gap, without excitons, local fields, phonons or spin–orbit coupling", "program": "dft", "known_error": "In our tests on 54 crystals with direct gaps over 1.2 eV, it missed the refractive index measured below the gap by 3% on average, while Abbe numbers were about a quarter too high, and absorption near the edge was often only half the measured."}, "notes": ["Local fields would lower the index and the absorption most for light polarised perpendicular to its layers. In our tests on four layered semiconductors, that index less the one within the layers was 0.2 to 0.6 too high, so a large birefringence may be half the real one, and a small one many times too small or of the wrong sign.", "Coordinates of k are in the reciprocal axes of the conventional cell."], "caution": "Some of these results are doubtful; see the notes after them.", "structure": {"cell": {"a": 3.743, "c": 10.16}, "sites": [["Ge", "3a", 0, 0, 0], ["S", "3a", 0, 0, 0.4586]], "relaxed_in": "r²SCAN+rVV10", "starting_structure": "a calculated one from the Alexandria database"}, "values": {"refractive_index_at_long_wavelengths": 4.31, "electronic_permittivity": 18.5, "refractive_index_at_589_nm": 4.85, "refractive_index_at_589_nm_by_polarisation": {"across c": 5.12, "along c": 4.27}, "birefringence_at_long_wavelengths": 0.047, "birefringence_at_589_nm": 0.845, "abbe_number": null, "onset_of_direct_absorption_at_1_per_μm_eV": 0.77, "onset_above_band_gap_eV": 0.15, "onset_of_direct_absorption_at_10_per_μm_eV": 1.51, "direct_absorption_at_589_nm_per_μm": 33, "efficiency_of_an_ideal_solar_cell_0.5_μm_thick_by_direct_absorption_percent": 17.8}, "measured": ["Measured on GeS (Pnma): electronic permittivity 14.8 (along c).", "Measured on GeS (Pnma): refractive index 3.48 (at 589 nm).", "Measured on GeS (Pnma): refractive index 3.267 (at 589 nm).", "Measured on GeS (Pnma): refractive index 3.5 (single crystal, 298 K, zero-frequency limit, electronic part only)."], "ground_state": {"method": "r²SCAN+rVV10", "program": "dft", "energy_above_hull_meV_per_atom": 97, "magnetic_order": "none"}, "notes_on_the_results": {"notes": ["Every transition is moved up by 0.21 eV, which makes the least direct gap 0.74 eV, as in HSE06. The band gap in HSE06 is 0.62 eV, and without phonons nothing is absorbed between the two.", "The transition across r²SCAN+rVV10's least direct gap, at the zone-boundary point k = (0.5, 0, 0.5), is weak: its Kane energy 2|p|²/m is 0.95 eV, as a mean over polarisations (0.81 across c and 1.2 along c). The first transition at that point whose mean Kane energy is 1 eV or more lies 0.90 eV higher.", "The polarisations' onsets lie close together: their spread, from where one reaches 1 per μm to where all do, is 0.02 eV.", "Up to 8 eV, the mean ε₂, smoothed by 0.1 eV, has peaks of 25 at 3.2 eV and 14 at 4.5 eV.", "Light of 589 nm lies above the direct gap, so the index there is the real part of a complex one, which we haven't tested and which can change fast with the wavelength. The mean index rises by 0.0426 from 656 to 486 nm, for an Abbe number of 90.2, which doesn't count, since the crystal absorbs at or near those wavelengths.", "Sunlight (AM1.5G) offers 61.5 mA/cm² above the band gap of 0.62 eV, of which a film 500 nm thick on a mirror, with no reflection at its front, absorbs 55.6 by direct transitions. With only the radiative loss of a perfect absorber with that gap, a film's efficiency would be 17.8%.", "The onsets share the error of HSE06's gap. In our tests on 27 semiconductors to which it gave under 1 eV, HSE06 missed the measured gap by 0.2 eV on average.", "The remaining notes are on the crystal's structure and ground state.", "Another structure of this formula, a measured one (COD 2107064) in space group Pnma, lies 77 meV per atom below the crystal.", "In r²SCAN+rVV10, a gap as narrow as this crystal's is often half the real one, or less."]}, "run_times": {"this_property": ["HSE06 single point with band energies (2 atoms, 7×7×7 k-mesh, bands at 6 k-points): 5 s on 16 vCPUs (AMD EPYC).", "r²SCAN+rVV10 single point with independent-particle optics (2 atoms, 800 k-points, 19 bands, k·p interpolation between the k-points): 19 s on 4 vCPUs (Intel Xeon).", "r²SCAN+rVV10 single point with independent-particle optics (2 atoms, 800 k-points, 1 k-point for the optics, 4 empty bands): 12 s on 4 vCPUs (Intel Xeon).", "Together these used 3.4 vCPU-minutes."]}}